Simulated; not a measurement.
{"formula": "TlCuPO4", "space_group": "C2/c", "property": "magnetic ordering temperature, exchange couplings and magnons", "method": {"name": "r²SCAN+U (U = 3 eV on Cu) fit to collinear orders' energies, with a classical Monte Carlo", "program": "The DFT code and UppASD 6.0.2", "known_error": "Our tests had too few crystals with such spins to give its error."}, "notes": ["The couplings are from the energies of collinear orders, with the relaxed crystal held. 13 runs were made, in cells of up to 56 atoms. The k-meshes have 12 to 24 points.", "Without a U, this fit gave KCuF₃ five times its measured temperature, so with spins on Cu its temperatures may be far too high.", "The Curie–Weiss temperature is much rougher than an ordering temperature, and can have the wrong sign where couplings compete.", "A coupling's neighbours are the number of such pairs that an atom of its first site has, on average.", "With the same couplings, quantum spins S would have mean-field and Curie–Weiss temperatures (S + 1)/S times as large as these classical ones.", "With a U the couplings and magnons may still be too strong. Classical spins order too low, which can hide that in the temperature.", "The values leave out spin–orbit coupling.", "The remaining notes are on the crystal's structure and ground state.", "In our tests on ten oxides and oxychlorides of divalent Cu, the gap in r²SCAN with a U missed measured ones by 0.4 eV on average, and was from 1.0 too narrow to 0.4 too wide.", "r²SCAN+U can choose the wrong magnetic order, or give one to a crystal that really has none.", "Where Cu is beyond divalent, the gap and the moments can be false: r²SCAN with a U gave both to LaCuO₃, whose films are paramagnetic metals (Wang et al., arXiv:2504.07369, 2025)."], "caution": "Some of these results are doubtful; see the notes after them.", "values": {"neel_temperature_K": 17, "mean_field_temperature_K": 86, "curie_weiss_temperature_K": -81, "model_keeps_the_order": true, "magnon_bandwidth_meV": 46, "fastest_magnon_speed_km_per_s": 23, "mean_spins_with_what_they_induce_μB": {"Cu": 1.0}, "chief_couplings": [{"pair": "Cu–Cu", "distance_Å": 3.35, "neighbours": 1, "spins": "opposed", "J_meV": -0.24}, {"pair": "Cu–Cu", "distance_Å": 3.39, "neighbours": 1, "spins": "opposed", "J_meV": -0.19}, {"pair": "Cu–Cu", "distance_Å": 3.48, "neighbours": 2, "spins": "opposed", "J_meV": -10.6}, {"pair": "Cu–Cu", "distance_Å": 4.84, "neighbours": 2, "spins": "parallel", "J_meV": 0.35}, {"pair": "Cu–Cu", "distance_Å": 6.74, "neighbours": 2, "spins": "parallel", "J_meV": -0.03}]}, "structure": {"cell": {"a": 6.736, "b": 6.96, "c": 17.918, "beta": 93.41}, "sites": [["Tl", "8f", 0.0078, 0.2054, 0.4381], ["Cu", "8f", 0.2484, 0.0771, 0.7494], ["P", "8f", 0.0317, 0.3275, 0.8539], ["O", "8f", 0.0913, 0.1429, 0.6603], ["O", "8f", 0.0919, 0.4875, 0.1618], ["O", "8f", 0.1258, 0.333, 0.9325], ["O", "8f", 0.1994, 0.3268, 0.7951]], "relaxed_in": "r²SCAN+U (U = 3 eV on Cu)", "starting_structure": "a calculated one from the Materials Project"}, "ground_state": {"method": "r²SCAN+U", "program": "dft", "energy_above_hull_meV_per_atom": 0, "magnetic_order": "antiferromagnetic"}, "notes_on_the_results": {"notes": ["They are fitted to E = −Σ J e·e over pairs of unit vectors, so a positive J favours parallel spins. There are 7 couplings, out to 9.0 Å, which take in those of longer bonds. Of the couplings, 2 are too small to tell from none, and taken as none. The fit has no separate term for one bond within that reach. The fit misses the energies by 0.01 meV per spin, where those energies span 22 meV per spin.", "All of one atom's couplings add up to: Cu +22.2 meV. In such a sum each counts as positive where it favours this order. In the model, parallel spins lie 22 meV per spin above this order, with the structure held.", "In the model this order is stable against every small turn, so no spiral, canting or other order lies lower.", "In one direction its order has next to no stiffness, since its layers or chains are hardly coupled or since couplings cancel, and a lone layer or chain of such spins never quite orders. So the Monte Carlo's figure is only an estimate: the temperature at which the order spreads across the finite sample that was simulated, or across one of its layers. Whether and where the real crystal orders would depend on its anisotropy and on quantum fluctuations, which are left out.", "The magnons are from linear spin-wave theory without anisotropy. The long waves' speed in the slowest direction couldn't be settled."]}, "run_times": {"this_property": ["r²SCAN+U single point, 13 runs (spin-polarised): from 15 s to 73 s (both of those: 56 atoms, 12 k-points) on 16 vCPUs (AMD EPYC), summing to 6.3 min.", "UppASD, classical Heisenberg Monte Carlo temperature scan with the model's ground state and spin waves (4 spins and 16 couplings per cell, supercells of some thousands of spins): 19 s on 16 vCPUs (Intel Xeon).", "Together these used 1.8 vCPU-hours."]}}